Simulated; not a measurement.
{"formula": "Tl3RuBr2F6", "space_group": "C2/m", "property": "band gap", "method": {"name": "HSE06, without phonons or spin–orbit coupling", "program": "dft", "known_error": "In our tests HSE06 left no gap in two magnets that are measured to have one of about 1 eV or more."}, "notes": ["The calculation keeps the crystal's symmetry, so it could miss a gap that needs orbitals or charges to order, or atoms to pair.", "Spin–orbit coupling, which is left out, can open a gap in a partly filled 4d or 5d shell.", "The remaining notes are on the crystal's structure and ground state.", "Without a U, r²SCAN can turn an insulating oxide or halide with moments into a metal.", "The magnetic orders were compared without spin–orbit coupling, which is strong on Ru, and can change which is lowest.", "r²SCAN can give a metal moments that are too large, or that the real one lacks, and can choose the wrong order."], "caution": "The crystal's structure or ground state is in some doubt; see the notes after the results.", "structure": {"cell": {"a": 15.51, "b": 7.634, "c": 5.028, "beta": 91.71}, "sites": [["Tl", "2a", 0, 0, 0], ["Tl", "4f", 0.25, 0.25, 0.5], ["Ru", "2d", 0, 0.5, 0.5], ["Br", "4i", 0.2033, 0, 0.0011], ["F", "4i", 0.3912, 0, 0.6569], ["F", "8j", 0.0409, 0.3228, 0.73]], "relaxed_in": "r²SCAN", "starting_structure": "a calculated one from the Alexandria database"}, "values": {"band_gap_eV": 0.0}, "ground_state": {"method": "r²SCAN", "program": "dft", "energy_above_hull_meV_per_atom": 77, "band_gap_eV": 0.0, "band_gap_with_spin_orbit_eV": 0.0, "magnetic_order": "antiferromagnetic", "kind_of_order_is_decided_in_this_method": false}, "notes_on_the_results": {"notes": ["The bands touch, cross or nearly do, so any gap is under 0.05 eV.", "The band edges aren't followed once the gap has closed, so how far the bands overlap or have crossed is unknown.", "The remaining notes are on the crystal's structure and ground state.", "The magnetic order is undecided, since the lowest states are too close to rank with confidence."]}, "run_times": {"this_property": ["HSE06 single point with band energies, 2 runs (24 atoms, 3×3×3 k-mesh, bands at 11 k-points, spin-polarised): 41 to 71 s each on 32 vCPUs.", "PBEsol+U single point, 6 runs (24 atoms, 8 k-points, spin-polarised): 7 to 11 s each on 4 vCPUs (AMD EPYC), summing to 58 s.", "PBEsol+U search for the lowest filling of the orbitals (24 atoms, 8 k-points, spin-polarised, light settings): 80 s on 4 vCPUs (AMD EPYC).", "Together these used 69 vCPU-minutes."]}}